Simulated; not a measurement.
{"formula": "BiScO3", "space_group": "C2/c", "property": "surface energy and band edges", "of": {"face": "(2 0 -1)", "terminations": ["Bi, with O at 0.28 Å, half a plane of O at 0.47 Å and Sc at 0.67 Å beneath it as cut", "half a plane of O, with Sc at 0.99 Å beneath it as cut"]}, "method": {"name": "r²SCAN on a slab", "program": "dft"}, "notes": ["The cut isn't flat, but goes round some atoms.", "The cut breaks 8.8 Sc–O (2.12 to 2.17 Å) and 5.3 Bi–O (2.20 Å) bonds per nm², besides 3.5 Bi–O (2.90 Å) contacts, for the two new faces together.", "The slab's two sides differ, so its energy and stress are their means, and any pair of numbers is in the order of the terminations.", "The slab is bare and stoichiometric. A learned potential (PET-OMat) chose its cut.", "The values leave out spin–orbit coupling.", "The remaining notes are on the crystal's structure and ground state.", "With spin–orbit coupling a gap in r²SCAN is usually too narrow, so it needn't be nearer the real one than the gap without."], "caution": "Some of these results are doubtful; see the notes after them.", "structure": {"cell": {"a": 9.889, "b": 5.833, "c": 10.063, "beta": 108.47}, "sites": [["Bi", "8f", 0.1354, 0.1826, 0.6337], ["Sc", "4c", 0.25, 0.25, 0], ["Sc", "4e", 0, 0.2479, 0.25], ["O", "8f", 0.0809, 0.182, 0.082], ["O", "8f", 0.1474, 0.0317, 0.8344], ["O", "8f", 0.1602, 0.4642, 0.3673]], "relaxed_in": "r²SCAN", "starting_structure": "a calculated one from the Materials Project", "slab": {"atoms": 100, "thickness_A": 24.3, "surface_cell": {"a": 5.83, "b": 10.13, "gamma": 73.3}}}, "values": {"mean_surface_energy_J_per_m2": null, "ionisation_energy_eV": null, "electron_affinity_eV": null}, "ground_state": {"method": "r²SCAN", "program": "dft", "energy_above_hull_meV_per_atom": 25, "magnetic_order": "none"}, "notes_on_the_results": {"notes": ["As cut, the slab has an electric field inside, from a polar cut or from charge that passes between its sides, and it wasn't relaxed. Another termination of this face needn't have one. Such a field tilts a slab's levels, and makes its energy depend on its thickness. So its figures are unreliable, and none is given as a value.", "The remaining notes are on the crystal's structure and ground state.", "The crystal's relaxation began in space group Cc with 20 atoms in the primitive cell, and ended within 0.03 Å of the higher symmetry of space group C2/c.", "Without spin–orbit coupling, a wide gap in r²SCAN of an oxide of Bi is typically within about 10% of the measured edge of absorption."], "on_the_method": {"known_error": "None applies, since it gives no value."}}, "run_times": {"this_property": ["The learned potential PET-OMat, first guess at the structure, which DFT may not use (20 atoms): 11 s on 4 vCPUs (Intel Xeon).", "The learned potential PET-OMat, screening and relaxations of candidate slabs, 3 runs (at most 128 atoms): from 4.0 min (1 face) to 11 min (15 faces) on 16 vCPUs (AMD EPYC), summing to 20 min.", "r²SCAN relaxation in a fixed cell, 6 runs (cell with vacuum): from 4.4 min (60 atoms, 6 k-points, 8 steps) to 76 min (200 atoms, 4 k-points, 10 steps) on 16 vCPUs (AMD EPYC), summing to 3.4 h.", "r²SCAN single point, 13 runs: from 29 s (40 atoms, 20 k-points) to 47 min (200 atoms, 8 k-points, cell with vacuum) on 16 vCPUs, summing to 79 min.", "r²SCAN single point, 2 runs (20 atoms): 20 s (40 k-points) and 27 s (48 k-points) on 4 vCPUs (AMD EPYC).", "r²SCAN single point (100 atoms, 60 k-points, cell with vacuum): 15 min on 32 vCPUs (AMD EPYC).", "r²SCAN single point with band energies, 2 runs (cell with vacuum): 14 min (100 atoms, 8 k-points, bands at 22 k-points) and 60 min (200 atoms, 4 k-points, bands at 14 k-points) on 16 vCPUs (AMD EPYC).", "r²SCAN single point with band energies, 2 runs (20 atoms, bands at 1 k-point): 10 s (24 k-points) and 10 s (30 k-points) on 4 vCPUs (AMD EPYC).", "r²SCAN single point with band energies (200 atoms, 8 k-points, bands at 14 k-points, cell with vacuum): 35 min on 32 vCPUs (AMD EPYC).", "HSE06 single point with band energies (20 atoms, 24 k-points, bands at 1 k-point): 85 s on 16 vCPUs (AMD EPYC).", "HSE06 single point (60 atoms, 6 k-points, cell with vacuum): 28 min on 16 vCPUs (AMD EPYC).", "HSE06 single point, 2 runs (120 atoms, cell with vacuum): 1.7 h (3 k-points) and 2.2 h (4 k-points) on 32 vCPUs (Intel Xeon).", "Together these used 261 vCPU-hours.", "These runs were for 4 cuts of its faces together."]}}